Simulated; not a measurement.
{"formula": "LaBiO4", "space_group": "P2_1/c", "property": "pair of antisites", "of": {"defect": "Bi and La on each other's sites", "charge": 0}, "method": {"name": "r²SCAN supercell, relaxed in a fixed cell", "program": "dft", "known_error": "It wasn't checked against measurement; in our tests larger cells changed it by up to 0.52 eV, and may change it by more where the two atoms aren't neighbours or leave their sites."}, "notes": ["Two nearby atoms of unlike elements, from among Bi and La, were exchanged in a supercell of 96 atoms that repeats every 11.4 Å, and all atoms were relaxed in the fixed cell.", "Only the neutral defect was calculated, though in a crystal with a gap a charged one may cost less.", "The values leave out spin–orbit coupling.", "The remaining notes are on the crystal's structure and ground state.", "The gap in r²SCAN is typically 20 to 30% too narrow, by our tests."], "structure": {"cell": {"a": 7.945, "b": 5.706, "c": 8.001, "beta": 99.07}, "sites": [["La", "4e", 0.1429, 0.2323, 0.3959], ["Bi", "4e", 0.3375, 0.7304, 0.191], ["O", "4e", 0.1169, 0.5146, 0.1681], ["O", "4e", 0.1631, 0.5036, 0.626], ["O", "4e", 0.3283, 0.6259, 0.9365], ["O", "4e", 0.4305, 0.0958, 0.8063]], "relaxed_in": "r²SCAN", "starting_structure": "a calculated one from the Alexandria database"}, "values": {"energy_to_exchange_two_nearby_atoms_eV": 2.11}, "ground_state": {"method": "r²SCAN", "program": "dft", "energy_above_hull_meV_per_atom": 0, "magnetic_order": "none"}, "notes_on_the_results": {"notes": ["The cheapest pair is Bi–La (3.75 Å), whose exchange takes 2.11 eV.", "The mean distance to the atoms that were nearest to each site goes from 2.12 to 2.39 Å with La on Bi's site (6 O, which end at 2.28 to 2.51 Å) and from 2.49 to 2.32 Å with Bi on La's site (6 O, which end at 2.10 to 3.28 Å). Those atoms are each site's nearest before the swap, and needn't be so afterwards. The distances that shorten by 0.4 Å or more, to under 3.6 Å, are 1 Bi–O from 2.57 to 2.10 Å, 1 La–O from 3.62 to 3.18 Å, 1 O–O from 3.62 to 3.16 Å, 1 O–O from 4.19 to 3.30 Å and 1 O–O from 4.08 to 3.39 Å.", "The crystal's gap in r²SCAN is 1.34 eV, and the swap leaves no level deep in it, and no free electrons or holes.", "A learned potential (PET-OMat) gave DFT its first guesses, and found no other low minimum by pushing the atoms around this pair, leaving aside any in which it goes back. Also relaxed: Bi–La (3.74 Å), 0.08 eV higher; Bi–La (4.03 Å), 0.14 eV higher; Bi–La (3.71 Å), 0.15 eV higher; Bi–La (3.77 Å), 0.42 eV higher."]}, "run_times": {"this_property": ["The learned potential PET-OMat, relaxations of a supercell with an antisite pair (96 atoms, 5 defect positions): 1.8 min on 16 vCPUs (AMD EPYC).", "r²SCAN relaxation in a fixed cell, 6 runs (96 atoms, 4 k-points): from 22 s (5 steps) to 69 s (7 steps) on 16 vCPUs, summing to 4.3 min.", "r²SCAN single point, 14 runs: from 10 s (24 atoms, 64 k-points) to 91 s (96 atoms, 4 k-points, spin-polarised) on 16 vCPUs, summing to 13 min.", "Together these used 5.0 vCPU-hours.", "Its runs, timed or not, include those on the perfect crystal."]}}